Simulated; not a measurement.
{"formula": "Fr2NaCdF6", "space_group": "Fm-3m", "property": "orbital make-up of the electronic states", "method": {"name": "r²SCAN, with Löwdin's projections of the states", "program": "our DFT code", "known_error": "In our tests on 61 crystals, our DFT code and VASP agreed within 0.05 eV on a centre and 1 point on a share nine times in ten, but another choice of orbitals often changes a share by 10 to 60% of itself, and typically moves a centre by 0.1 eV, or by 0.3 for an early metal's d and 0.7 for a metal's p."}, "notes": ["Our DFT code projects the states on free atoms' orbitals, made orthogonal by Löwdin's method, and our own script averages over energy, so counts and shares are approximate.", "A shell's centre is the mean energy of the middle 80% of its filled states, over all its element's atoms, and its marks are the means around their 10% and 90% points. Its count includes its share of the bonds, so a formally empty shell has one too.", "What a shell has below the lowest energy that is counted, as in the 2s bands of N, O and F, is left out, so its count can be short.", "In our tests against measurement (in arXiv:1505.05245 and arXiv:2007.11150), r²SCAN put the d states of Zn and Cd 1.6 to 3.2 eV too high.", "Energies are from the Fermi level, and states are counted down to −12 eV, or −17 for Cd 4d. A shell may have gaps between its marks, so its centre is a mean and needn't be a level. Weight in a distant band can pull a mark far out, and the centre too.", "Densities of states are of both spins, and are converged to about 5%, except beside narrow peaks and in dips. Those at the Fermi level are averaged over about 0.1 eV, so beside a steep edge they take in its tail.", "The empty d shell of Fr isn't projected on, though those of Ca, Sr and Ba are. So the other atoms' figures take in part of that weight, and can read up to about a fifth higher than they would beside one of those three.", "The rest of the states lies in shells that aren't named, such as most elements' outer s, or in no orbital, as between the atoms. Most metals' empty p shells aren't projected on, so their neighbours' counts and shares take in part of that weight.", "The values leave out spin–orbit coupling.", "The remaining notes are on the crystal's structure and ground state.", "Nearly all the compounds of Fr from which the hull is built are copies of like elements' compounds, so a missing competing phase is likelier than usual.", "Without a U, r²SCAN can turn an insulating oxide or halide with moments into a metal.", "r²SCAN can give a metal moments that are too large, or that the real one lacks, and can choose the wrong order."], "caution": "The crystal's structure or ground state is in some doubt; see the notes after the results.", "structure": {"cell": {"a": 9.04}, "sites": [["Fr", "8c", 0.25, 0.25, 0.25], ["Na", "4a", 0, 0, 0], ["Cd", "4b", 0.5, 0.5, 0.5], ["F", "24e", 0.2613, 0, 0]], "relaxed_in": "r²SCAN", "starting_structure": "a guess, made by putting other elements into another crystal's structure, with its cell estimated from like compounds, by learned potentials and a fit to DFT's volumes"}, "values": {"filled_shells": {"Cd 4d": {"electrons_per_atom": 9.8, "centre_eV": -5.7, "lower_mark_eV": -6.1, "upper_mark_eV": -3.4}, "F 2p": {"electrons_per_atom": 5.7, "centre_eV": -1.4, "lower_mark_eV": -3.4, "upper_mark_eV": -0.7}}, "states_at_the_fermi_level_per_eV_per_atom": 0.67, "mean_states_per_eV_per_atom_in_ranges_from_the_fermi_level": {"−1.5 to 0 eV": 1.72, "−0.3 to 0 eV": 0.32, "0 to 0.3 eV": 0.33, "0 to 1.5 eV": 0.067}, "shares_at_the_fermi_level_percent": {"F 2p": 82, "Cd 4d": 17, "the rest": 1}, "states_at_the_fermi_level_per_eV_per_atom_of_its_element": {"Cd 4d": 1.12, "F 2p": 0.91}}, "ground_state": {"method": "r²SCAN", "program": "our DFT code", "energy_above_hull_meV_per_atom": 9, "magnetic_order": "ferromagnetic"}, "notes_on_the_results": {"notes": ["Within 1.5 eV of the Fermi level the density of states, per eV and atom and averaged over about 0.1 eV, is highest (3.16) at −1.15 eV. It stays above half of that from −1.43 to −0.58 eV. Within 1.5 eV of the Fermi level it is lowest (0.000) at the upper end of that range.", "The remaining notes are on the crystal's structure and ground state.", "The Cd ions lie on a symmetry axis and, by a rough count from the net moment, may have their d level partly filled. Uniform strains that split it led to no clearly lower state, but no run started from a Jahn–Teller distortion that alternates from ion to ion. So r²SCAN could have missed a gap that needs such a distortion, or an order of the orbitals or charges."]}, "run_times": {"this_property": ["Our DFT code, r²SCAN single point with density of states (10 atoms, 7×7×7 k-mesh, 13×13×13 k-mesh for the density of states, spin-polarised): 18 s on 16 vCPUs (Intel Xeon)."]}}